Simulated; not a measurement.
{"series": "A radical breaks one of a surface atom's bonds (the etchant: H; the surface: α-quartz SiO₂(0001) with 9.7 geminal silanols per nm²; the site: 1; the bond: to *O (a back bond); the atom's end groups: F₃; the atom's bonds to the solid: 1; the earlier steps: 1 × HF)", "what_changes": "the atom that the radical attacks", "about": "These values are gathered from the members' own records, and the series may have further members that aren't given here. A pair of members is compared in the methods that have both. The methods disagree on it if two put it in opposite orders, each by more than any stated margin, and it's otherwise too close to tell if one is within that margin. Signs are counted likewise. A percentage is null where the mean size is within the margin. Agreement between methods doesn't show that they're right.", "quantities": [{"quantity": "the reaction energy, in eV", "methods_and_checks": [{"for": ["its neighbour"], "about": "Plane-wave PAW DFT on slabs in VASP 6.6.1, with no zero-point terms. A learned potential proposed the structures, r²SCAN+rVV10 converged them, and any other method is a single point on those. For five abstractions of H from silanes and germane by H or Br atoms in the gas, whose measured activation energies are 0.03 to 0.22 eV, r²SCAN+rVV10 and HSE06-D3(BJ) gave no barrier, and CCSD(T) on r²SCAN+rVV10's paths was 67% too low, so all missed our mark. The highest step of one atom's removal didn't predict the measured activation energies of eight whole etches of Si and SiO₂, and missed our mark. Three of those, all by halogens or their atoms, had a stage for which no path to a stable product was found, and the other five were off by 0.8 eV on average (about 80%). These checks, and any counts of repeated searches, are from calculations in our DFT code, another code. The quickest 26 of 28 steps that were searched afresh in both codes had the same sort of outcome, though in one a search found only a part of the path. Their r²SCAN+rVV10 barriers and other energies differed by a mean 0.018 eV (under 2%), and by at most 0.05 eV but for two reaction energies (0.13 and 0.28 eV), whose searches probably found different products. The other 2 weren't compared. RPBE has no dispersion term, so can put a state that dispersion binds, as it does a large adsorbed molecule, far too high. The methods' agreement is therefore also counted without it."}, {"for": ["the reacting one"], "about": "Plane-wave PAW DFT on slabs in VASP 6.6.1, with no zero-point terms. A learned potential proposed the structures, r²SCAN+rVV10 converged them, and any other method is a single point on those. For five abstractions of H from silanes and germane by H or Br atoms in the gas, whose measured activation energies are 0.03 to 0.22 eV, r²SCAN+rVV10 and HSE06-D3(BJ) gave no barrier, and CCSD(T) on r²SCAN+rVV10's paths was 67% too low, so all missed our mark. The highest step of one atom's removal didn't predict the measured activation energies of eight whole etches of Si and SiO₂, and missed our mark. Three of those, all by halogens or their atoms, had a stage for which no path to a stable product was found, and the other five were off by 0.8 eV on average (about 80%). These checks, and any counts of repeated searches, are from calculations in our DFT code, another code. The quickest 26 of 28 steps that were searched afresh in both codes had the same sort of outcome, though in one a search found only a part of the path. Their r²SCAN+rVV10 barriers and other energies differed by a mean 0.018 eV (under 2%), and by at most 0.05 eV but for two reaction energies (0.13 and 0.28 eV), whose searches probably found different products. The other 2 weren't compared. RPBE has no dispersion term, so can put a state that dispersion binds, as it does a large adsorbed molecule, far too high. The methods' agreement is therefore also counted without it. A value “on a cluster” is a hybrid's on the slab, corrected to the named method on a cluster that is cut from it, and so isn't independent of that hybrid's."}], "members": [{"member": "its neighbour", "note": "Its own record lists a doubt.", "r²SCAN+rVV10": 0.81, "HSE06-D3(BJ)": 0.71, "rev-vdW-DF2": 0.39, "RPBE": -0.43}, {"member": "the reacting one", "note": "Its own record lists a doubt.", "r²SCAN+rVV10": 2.08, "CCSD(T) on a cluster": 2.18, "HSE06-D3(BJ)": 2.08, "rev-vdW-DF2": 1.71, "RPBE": 0.72, "ωB97M-V on a cluster": 2.12}], "agreement": {"margin": 0.03, "all methods but RPBE and CCSD(T) on a cluster and ωB97M-V on a cluster": {"on_each_member's_sign": {"agree": 2, "disagree": 0}, "on_each_pair's_order": {"agree": 1, "disagree": 0}}, "all methods": {"on_each_member's_sign": {"agree": 1, "disagree": 1}, "on_each_pair's_order": {"agree": 1, "disagree": 0}}, "HSE06-D3(BJ) against r²SCAN+rVV10": {"on_each_member's_sign": {"agree": 2, "disagree": 0}, "on_each_pair's_order": {"agree": 1, "disagree": 0}, "mean_difference": -0.05, "mean_absolute_difference_as_percent_of_the_mean_size": 3.5, "mean_absolute_difference_in_changes_between_members_as_percent_of_their_mean_size": 7.9}, "rev-vdW-DF2 against r²SCAN+rVV10": {"on_each_member's_sign": {"agree": 2, "disagree": 0}, "on_each_pair's_order": {"agree": 1, "disagree": 0}, "mean_difference": -0.395, "mean_absolute_difference_as_percent_of_the_mean_size": 27.3, "mean_absolute_difference_in_changes_between_members_as_percent_of_their_mean_size": 3.9}, "RPBE against r²SCAN+rVV10": {"on_each_member's_sign": {"agree": 1, "disagree": 1}, "on_each_pair's_order": {"agree": 1, "disagree": 0}, "mean_difference": -1.3, "mean_absolute_difference_as_percent_of_the_mean_size": 90.0, "mean_absolute_difference_in_changes_between_members_as_percent_of_their_mean_size": 9.4}}}]}